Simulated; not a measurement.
{"material": "amorphous SiO₂/largely crystalline HfO₂ with an oxide layer of 75% Ga and 25% Sc", "family": "dipole layers between amorphous silica and largely crystalline hafnia", "design": {"dopant": "Sc", "codopant": "Ga", "share": 75}, "added_cations_1e14_per_cm2": {"Ga": 5.44, "Sc": 1.81}, "method": "Learned potentials made this structure. NEP89 quenched the two films, and PET-MAD relaxed them, and then, with every mass set to 25 u, melted the middle of the stack at 5000 K, held it at 3200 K for 4.5 ps, cooled it to 1400 K in 9 ps and then to 100 K, and relaxed it. r²SCAN at 500 eV (PAW, Γ point, dipole correction) then relaxed it for up to 12 steps, towards 0.12 eV/Å. Atoms tagged 0 stayed where the potentials put them, and those tagged 2 moved as one body. The undoped stacks' and crystalline oxides' values were calculated beforehand in the DFT code, with the same PAW files. A threshold shift is the vacuum step of a blank, which is the same stack with a layer of HfO₂, less this stack's.", "check_against_measurements": "This method missed its check: for six elements, differences between mean shifts were 0.32 V off, where 0.25 was allowed and predicting no change gives 0.44. That supports a large change's direction, and not its size. The other quantities are unchecked. No measured shift was compared for Ga. Measured with Sc alone, in other stacks: −0.05 V for a whole film of its oxide, with fixed charge taken out (Adachi et al., ECS Transactions 11(4), 157, 2007).", "limits": "There is no silicon channel, gate metal or fixed charge, and the layer was put at the interface by hand. The potentials have no explicit long-range electrostatics. PET-MAD's energies favour large dipoles more than r²SCAN's do, so it probably exaggerates differences between layers. The slab's free faces can set its gap. The melt's height is fixed by an assumed volume for each oxide, which the added thickness mostly repeats.", "note": "This is one small glass. Its step scatters from glass to glass by 0.6 to 1.2 V, depending on the layer, so only the mean of many is a prediction. A state's shares are as the DFT code divides it among the atoms, and another division would give other shares.", "zero_of_the_shifts": "The blank only adds HfO₂ to HfO₂, which should shift nothing, yet its vacuum step lies 0.26 ± 0.05 V from that of the stack with no layer, for an unknown cause. So the zero of these shifts is unsure by about that much, and those from the blank were mostly more negative than the measured ones.", "threshold_shift_of_all_cells_V": {"mean": 0.043, "standard_error": 0.068, "cells": 127, "mean_from_the_stack_with_no_layer": 0.308}, "r2SCAN": {"vacuum_step_hafnia_less_silica_eV": -2.233, "slab_gap_eV": 3.928, "highest_filled_state_shares": {"Si": 0.02, "O": 0.96, "Hf": 0.0, "Sc": 0.01, "Ga": 0.01}, "lowest_empty_state_shares": {"Si": 0.01, "O": 0.55, "Hf": 0.17, "Sc": 0.03, "Ga": 0.25}, "threshold_shift_V": 1.382, "largest_force_left_eV_per_angstrom": 0.093, "dopants": {"Ga": {"effective_coordination_number": 3.85, "oxygen_bond_angstrom": 1.831, "share_of_its_oxygens_on_Si": 0.39, "share_of_its_oxygens_on_Hf": 0.44}, "Sc": {"effective_coordination_number": 4.29, "oxygen_bond_angstrom": 2.063, "share_of_its_oxygens_on_Si": 0.3, "share_of_its_oxygens_on_Hf": 0.6}}, "Si_O_Si_bridges": 42, "oxygens_on_one_Si": 12, "O_O_bonds": 0}, "structure_from_the_learned_potentials": {"cell_angstrom": [10.5, 10.5, 29.0], "elements": "Si O Si O O O O O O Si O O O O Si Si O Si O Si O O O O Si O Si Si O O Si O O Si Si Si O O O Si O Si O O O Si Si Si Si O O O O O O O O O O O Si Si O O Si O O Si O O O O O O O Hf Hf O O Hf O O O Hf O O Hf O Hf O O Hf O Hf O O Hf Hf O O Hf O O Hf O O O O Hf Hf Hf O O O O O Hf O Hf O O O O O O O O Hf Hf O O O Hf Hf Hf O O O O O O Hf Hf O Sc Sc O O O O Ga Ga O O Ga O O Ga Ga O O O O Ga", "tags": "00010100001101010001111001111001111101100101001000011001000111011110001111212111112121212121211111221211212122221112212222211211122122121222122211111111111111111111", "positions_angstrom": [[9.522, 5.212, 6.652], [1.116, 10.161, 7.863], [8.882, 2.516, 6.645], [1.645, 10.23, 12.244], [2.77, 6.05, 5.82], [10.072, 0.26, 17.774], [8.828, 3.955, 5.868], [6.67, 3.954, 9.218], [2.35, 8.626, 5.938], [1.227, 9.735, 6.273], [1.866, 7.823, 13.177], [9.534, 5.748, 12.752], [7.623, 1.512, 6.378], [3.35, 1.666, 14.244], [9.323, 7.994, 6.592], [3.517, 4.422, 9.348], [2.025, 3.406, 5.557], [4.542, 7.228, 9.103], [2.175, 1.933, 7.608], [2.762, 0.541, 11.41], [8.396, 0.457, 11.066], [0.776, 1.93, 9.727], [2.464, 2.111, 11.693], [5.944, 7.46, 8.284], [6.15, 8.318, 6.904], [5.688, 3.26, 14.211], [9.412, 5.464, 14.35], [10.035, 7.728, 9.748], [2.723, 0.288, 9.793], [8.635, 5.38, 8.02], [1.447, 2.0, 6.151], [6.326, 9.672, 10.29], [6.341, 2.056, 11.138], [5.065, 9.207, 11.196], [9.87, 5.029, 11.336], [1.417, 2.989, 10.824], [1.71, 0.561, 5.43], [4.336, 3.091, 9.733], [4.685, 1.944, 16.251], [3.375, 7.465, 6.388], [9.518, 6.581, 5.81], [7.416, 1.267, 12.104], [7.717, 8.217, 6.484], [4.401, 5.733, 9.696], [3.365, 7.484, 8.013], [2.111, 4.739, 6.534], [0.898, 8.779, 12.256], [8.258, 4.146, 8.995], [6.875, 0.624, 7.544], [3.033, 4.495, 7.829], [9.944, 7.774, 8.098], [5.394, 8.313, 12.482], [0.346, 3.791, 11.722], [5.924, 9.937, 6.997], [8.842, 2.826, 8.243], [8.636, 8.462, 10.146], [4.935, 7.755, 5.933], [0.576, 4.932, 7.032], [10.242, 9.147, 5.904], [0.692, 8.474, 10.639], [7.898, 9.884, 9.954], [5.871, 2.632, 9.705], [5.98, 1.523, 8.537], [10.244, 6.204, 10.278], [4.305, 2.838, 14.855], [8.692, 4.282, 10.534], [9.183, 6.895, 15.148], [1.67, 0.915, 8.76], [10.326, 1.927, 6.274], [8.086, 10.448, 8.39], [2.16, 4.281, 10.188], [4.246, 0.005, 11.765], [9.058, 9.835, 15.569], [5.12, 8.577, 19.329], [1.459, 4.782, 23.566], [0.878, 1.894, 18.366], [8.464, 6.227, 22.035], [3.262, 0.326, 17.846], [7.801, 5.186, 17.105], [10.283, 4.544, 19.663], [4.295, 9.465, 15.008], [1.461, 8.612, 19.525], [6.707, 2.391, 21.56], [10.125, 9.572, 19.663], [1.452, 2.338, 23.503], [3.356, 4.138, 15.081], [3.208, 3.634, 23.142], [3.233, 8.084, 17.865], [6.709, 3.641, 23.146], [1.442, 5.891, 19.962], [4.962, 10.033, 23.562], [3.218, 4.465, 19.65], [10.206, 7.634, 21.544], [3.291, 9.587, 19.402], [8.519, 0.376, 20.014], [10.465, 5.532, 17.906], [8.651, 6.756, 18.099], [3.201, 0.435, 15.76], [6.712, 10.361, 21.749], [8.465, 10.039, 23.56], [6.832, 9.654, 19.649], [3.212, 5.105, 21.75], [4.184, 8.287, 10.233], [4.898, 6.944, 18.017], [10.208, 10.36, 21.738], [6.83, 7.422, 17.501], [3.207, 2.384, 21.554], [3.952, 2.923, 18.869], [4.962, 0.976, 22.04], [10.212, 8.888, 23.128], [1.46, 0.972, 22.027], [10.201, 2.388, 21.548], [1.426, 3.366, 19.585], [4.75, 5.831, 19.726], [8.646, 5.785, 19.845], [8.46, 2.346, 23.512], [4.962, 6.224, 22.039], [8.104, 2.218, 16.041], [3.213, 8.886, 23.132], [6.722, 7.639, 21.553], [3.216, 7.632, 21.55], [3.214, 10.357, 21.742], [4.956, 4.785, 23.57], [1.724, 6.658, 16.039], [6.728, 2.862, 18.472], [1.461, 7.591, 23.498], [5.047, 0.503, 19.905], [1.523, 6.986, 18.144], [1.76, 4.551, 16.086], [8.472, 7.595, 23.51], [6.711, 5.112, 21.756], [1.686, 9.553, 15.638], [8.46, 0.98, 22.034], [1.461, 6.219, 22.031], [5.258, 1.698, 18.211], [4.955, 2.342, 23.516], [9.639, 2.998, 18.453], [4.967, 7.592, 23.508], [8.461, 4.789, 23.567], [10.211, 5.106, 21.746], [6.838, 0.071, 17.807], [6.717, 8.889, 23.138], [10.207, 3.635, 23.138], [1.463, 10.033, 23.553], [2.822, 7.823, 14.864], [6.773, 6.412, 15.594], [7.912, 4.806, 14.54], [9.927, 8.892, 12.942], [10.281, 8.112, 17.686], [0.111, 4.586, 14.964], [7.472, 3.012, 14.378], [5.791, 9.388, 13.871], [8.286, 2.326, 12.954], [8.439, 8.435, 19.389], [8.786, 8.498, 14.228], [7.022, 8.218, 14.609], [4.86, 6.566, 16.005], [8.265, 0.516, 16.756], [0.105, 9.444, 16.449], [1.338, 0.575, 19.864], [1.636, 2.523, 16.688], [2.833, 5.31, 17.848], [6.729, 0.319, 13.25], [8.077, 3.444, 17.486]]}, "structure_after_r2SCAN": {"cell_angstrom": [10.5, 10.5, 29.0], "elements": "Si O Si O O O O O O Si O O O O Si Si O Si O Si O O O O Si O Si Si O O Si O O Si Si Si O O O Si O Si O O O Si Si Si Si O O O O O O O O O O O Si Si O O Si O O Si O O O O O O O Hf Hf O O Hf O O O Hf O O Hf O Hf O O Hf O Hf O O Hf Hf O O Hf O O Hf O O O O Hf Hf Hf O O O O O Hf O Hf O O O O O O O O Hf Hf O O O Hf Hf Hf O O O O O O Hf Hf O Sc Sc O O O O Ga Ga O O Ga O O Ga Ga O O O O Ga", "tags": "00010100001101010001111001111001111101100101001000011001000111011110001111212111112121212121211111221211212122221112212222211211122122121222122211111111111111111111", "positions_angstrom": [[9.522, 5.212, 6.652], [1.116, 10.161, 7.863], [8.882, 2.516, 6.645], [1.863, 10.274, 12.162], [2.77, 6.05, 5.82], [10.656, 0.638, 17.51], [8.828, 3.955, 5.868], [6.67, 3.954, 9.218], [2.35, 8.626, 5.938], [1.227, 9.735, 6.273], [1.966, 7.854, 12.93], [9.85, 5.961, 12.636], [7.623, 1.512, 6.378], [3.982, 1.89, 14.008], [9.323, 7.994, 6.592], [3.535, 4.418, 9.339], [2.025, 3.406, 5.557], [4.542, 7.228, 9.103], [2.175, 1.933, 7.608], [2.911, 0.653, 11.321], [8.533, 0.492, 10.944], [0.787, 1.908, 9.752], [2.518, 2.178, 11.679], [5.944, 7.46, 8.284], [6.15, 8.318, 6.904], [6.278, 3.558, 13.994], [9.963, 5.698, 14.237], [10.133, 7.757, 9.7], [2.817, 0.357, 9.724], [8.635, 5.38, 8.02], [1.447, 2.0, 6.151], [6.462, 9.541, 10.469], [6.48, 2.092, 11.114], [5.081, 9.231, 11.244], [9.994, 5.114, 11.252], [1.433, 3.003, 10.809], [1.71, 0.561, 5.43], [4.361, 3.095, 9.757], [5.237, 2.289, 16.034], [3.375, 7.465, 6.388], [9.518, 6.581, 5.81], [7.636, 1.34, 12.007], [7.717, 8.217, 6.484], [4.404, 5.736, 9.7], [3.365, 7.484, 8.013], [2.111, 4.739, 6.534], [1.046, 8.874, 12.057], [8.258, 4.146, 8.995], [6.875, 0.624, 7.544], [3.033, 4.495, 7.829], [9.944, 7.774, 8.098], [5.113, 8.47, 12.688], [0.363, 3.816, 11.69], [5.924, 9.937, 6.997], [8.842, 2.826, 8.243], [8.74, 8.453, 10.166], [4.935, 7.755, 5.933], [0.576, 4.932, 7.032], [10.242, 9.147, 5.904], [0.828, 8.574, 10.459], [7.973, 9.853, 9.949], [5.897, 2.63, 9.708], [5.98, 1.523, 8.537], [10.427, 6.236, 10.171], [4.89, 3.105, 14.599], [8.734, 4.418, 10.514], [9.683, 7.115, 15.062], [1.67, 0.915, 8.76], [10.326, 1.927, 6.274], [8.086, 10.448, 8.39], [2.168, 4.284, 10.158], [4.413, 0.164, 11.624], [9.468, 10.039, 15.416], [5.84, 8.919, 19.212], [2.116, 5.231, 23.34], [1.448, 2.298, 18.168], [9.121, 6.676, 21.81], [3.947, 0.596, 17.655], [8.416, 5.501, 17.048], [10.922, 4.999, 19.424], [4.752, 9.704, 15.034], [2.117, 9.012, 19.26], [7.364, 2.84, 21.334], [10.8, 9.965, 19.461], [2.11, 2.788, 23.277], [3.922, 4.4, 14.755], [3.865, 4.083, 22.916], [3.978, 8.348, 17.744], [7.366, 4.09, 22.921], [2.089, 6.324, 19.74], [5.619, 10.482, 23.337], [3.828, 4.806, 19.445], [10.863, 8.083, 21.319], [4.008, 9.875, 19.221], [9.186, 0.789, 19.799], [11.112, 5.926, 17.66], [9.318, 7.172, 17.822], [3.708, 0.776, 15.607], [7.369, 10.81, 21.523], [9.122, 10.488, 23.334], [7.496, 10.057, 19.47], [3.869, 5.554, 21.525], [4.244, 8.279, 10.271], [5.662, 7.249, 17.888], [10.866, 10.809, 21.513], [7.512, 7.812, 17.208], [3.864, 2.833, 21.329], [4.56, 3.272, 18.651], [5.619, 1.425, 21.814], [10.869, 9.337, 22.903], [2.117, 1.422, 21.802], [10.858, 2.837, 21.323], [2.025, 3.759, 19.389], [5.399, 6.151, 19.554], [9.323, 6.267, 19.632], [9.117, 2.795, 23.286], [5.619, 6.672, 21.813], [8.71, 2.493, 15.87], [3.871, 9.335, 22.907], [7.379, 8.088, 21.328], [3.873, 8.082, 21.324], [3.871, 10.806, 21.516], [5.613, 5.234, 23.345], [2.477, 7.016, 15.759], [7.322, 3.136, 18.266], [2.119, 8.04, 23.272], [5.677, 0.872, 19.712], [2.209, 7.362, 17.858], [2.433, 4.885, 15.851], [9.129, 8.044, 23.285], [7.368, 5.561, 21.531], [2.161, 9.945, 15.298], [9.117, 1.429, 21.808], [2.118, 6.668, 21.806], [5.823, 2.016, 17.976], [5.612, 2.79, 23.29], [10.244, 3.407, 18.272], [5.624, 8.041, 23.283], [9.118, 5.238, 23.341], [10.868, 5.555, 21.52], [7.38, 0.386, 17.607], [7.374, 9.338, 22.913], [10.865, 4.084, 22.912], [2.12, 10.482, 23.327], [3.199, 8.244, 14.351], [7.372, 6.482, 15.47], [8.547, 4.916, 14.525], [10.101, 9.079, 12.733], [10.972, 8.472, 17.397], [0.758, 4.926, 14.766], [8.031, 3.18, 14.206], [6.139, 9.481, 13.835], [8.631, 2.355, 12.762], [9.11, 8.868, 19.1], [9.135, 8.68, 14.134], [7.392, 8.23, 14.302], [5.591, 6.41, 16.108], [8.82, 0.815, 16.599], [0.621, 9.82, 16.172], [1.917, 0.995, 19.643], [2.283, 2.821, 16.485], [3.342, 5.562, 17.644], [7.006, 0.411, 13.193], [8.674, 3.747, 17.309]]}, "run_times": ["melt and quench of 2 cells with the learned potential PET-MAD, 64 runs (164 atoms): 2,055 to 5,384 s each on 4 vCPUs (AMD EPYC, Intel Xeon).", "r²SCAN relaxation, 128 runs (164 atoms): 103 to 858 s each on 16 vCPUs (AMD EPYC, Intel Xeon).", "HSE06 single point, 4 runs (164 atoms): 388 to 704 s each on 16 vCPUs (AMD EPYC, Intel Xeon)."]}